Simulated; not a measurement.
{"formula": "BaCeAuSe2S", "space_group": "Cmcm", "property": "refractive index and optical absorption", "method": {"name": "r²SCAN+rVV10 by independent particles, moved to HSE06's gap, without excitons, local fields, phonons or spin–orbit coupling", "program": "dft", "known_error": "We have no test on magnets, and in our tests on 54 other crystals with direct gaps over 1.2 eV, it missed the refractive index measured below the gap by 3% on average."}, "notes": ["Spin–orbit coupling, which is left out, splits a partly filled f shell, and may change the gap and this spectrum markedly.", "The onsets share the error of HSE06's gap. We have no test on such magnets, and in our tests on 44 magnetic insulators of 3d metals HSE06 missed the measured gap by 0.7 eV on average.", "The remaining notes are on the crystal's structure and ground state.", "r²SCAN leaves the 4f electron of trivalent Ce at the Fermi level, which can make an insulator a metal. A partly filled 4f shell has several states in r²SCAN, and a calculation can end in one that is up to 0.1 eV per atom above the lowest.", "Beside the open 4f shell of trivalent Ce, Eu or Yb, the gap in r²SCAN+rVV10 usually opens at the 4f levels, and was 4 to 8 times too narrow in our tests on five oxides.", "r²SCAN+rVV10 can choose the wrong magnetic order, or give one to a crystal that really has none."], "caution": "Some of these results are doubtful; see the notes after them.", "values": {"refractive_index_at_long_wavelengths": 2.47, "electronic_permittivity": 6.11, "refractive_index_at_589_nm": 2.6, "refractive_index_at_589_nm_by_polarisation": {"along a": 2.63, "along b": 2.56, "along c": 2.61}, "birefringence_at_long_wavelengths": 0.055, "birefringence_at_589_nm": 0.068, "abbe_number": null, "onset_of_direct_absorption_at_1_per_μm_eV": 2.61, "onset_above_band_gap_eV": 0.47, "onset_of_direct_absorption_at_10_per_μm_eV": 3.94, "direct_absorption_at_589_nm_per_μm": 0, "efficiency_of_an_ideal_solar_cell_0.5_μm_thick_by_direct_absorption_percent": 6.7}, "structure": {"cell": {"a": 4.281, "b": 13.966, "c": 10.698}, "sites": [["Ba", "4c", 0, 0.2599, 0.25], ["Ce", "4a", 0, 0, 0], ["Au", "4c", 0, 0.5302, 0.25], ["Se", "8f", 0, 0.3555, 0.5572], ["S", "4c", 0, 0.9258, 0.25]], "relaxed_in": "r²SCAN+rVV10", "starting_structure": "a calculated one from the Open Quantum Materials Database"}, "ground_state": {"method": "r²SCAN+rVV10", "program": "dft", "energy_above_hull_meV_per_atom": 7, "magnetic_order": "antiferromagnetic", "kind_of_order_is_decided_in_this_method": false}, "notes_on_the_results": {"notes": ["Every transition is moved up by 1.64 eV, which makes the least direct gap 2.36 eV, as in HSE06. The band gap in HSE06 is 2.14 eV, and without phonons nothing is absorbed between the two.", "The transition across r²SCAN+rVV10's least direct gap is forbidden or nearly so: its Kane energy 2|p|²/m is under 0.01 eV. The first transition at that point whose mean Kane energy is 1 eV or more lies 2.56 eV higher.", "Some polarisation reaches 1 per μm at 2.52 eV, and at 3.69 eV all of them do, a spread of 1.17 eV. By axis, it is first reached at 2.52 eV along a, 3.64 eV along b and 2.54 eV along c. In between, the strongest absorption falls back to 0.99 per μm, at 2.88 eV.", "Up to 9 eV, the mean ε₂, smoothed by 0.1 eV, has a peak of 9.8 at 6.0 eV.", "The mean index rises by 0.1154 from 656 to 486 nm, for an Abbe number of 13.9, which doesn't count, since the crystal absorbs at or near those wavelengths.", "Sunlight (AM1.5G) offers 11.8 mA/cm² above the band gap of 2.14 eV, of which a film 500 nm thick on a mirror, with no reflection at its front, absorbs 4.0 by direct transitions. With only the radiative loss of a perfect absorber with that gap, a film's efficiency would be 6.7%. That is as uncertain as the absorption near the edge.", "The shift exceeds the gap that it corrects, so the strength of the absorption near the edge is uncertain. Where that absorption is strong, the index is uncertain too, even at long wavelengths. In a magnet one shift for all transitions is crude, and those within an ion's own shell, which colour many such crystals, are missing. If p, d or f levels of Au form a band edge, spin–orbit coupling mixes them, which can brighten a weak or forbidden transition, though not one that parity forbids, and can shrink the spread between polarisations. r²SCAN+rVV10 misplaces the f levels of Ce, so the transitions from or to them are unreliable.", "The remaining notes are on the crystal's structure and ground state.", "The magnetic order is undecided, since the states that were compared may fill their orbitals differently."]}, "run_times": {"this_property": ["HSE06 single point with band energies, with its SCF unconverged (24 atoms, 12 k-points, bands at 6 k-points, spin-polarised): 4.9 min on 32 vCPUs (Intel Xeon).", "HSE06 single point with band energies (24 atoms, 12 k-points, bands at 6 k-points, spin-polarised): 21 min on 32 vCPUs (Intel Xeon).", "r²SCAN+rVV10 single point with independent-particle optics, 2 runs (24 atoms, 60 k-points, spin-polarised): 3.3 min (1 k-point for the optics, 105 empty bands) and 2.4 h (183 empty bands, k·p interpolation between the k-points) on 16 vCPUs (Intel Xeon).", "Together these used 53 vCPU-hours."]}}